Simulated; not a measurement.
{"formula": "Pd2ZrGa", "space_group": "Fm-3m", "property": "relaxed structure and ground state", "method": {"name": "LAK", "program": "VASP 6.6.1", "in_general": "The crystal is relaxed with density functional theory in VASP, a plane-wave PAW code, using LAK, a meta-GGA functional, with spin. DFT starts from a learned potential's guess (PET-MAD or PET-OMat) where that lies near the starting structure, and from the starting structure too where the guess goes far. A few collinear magnetic orders are tried wherever a moment survives, and the relaxation keeps the starting symmetry unless such an order lowers it. All this is at 0 K, for perfectly ordered crystals, without zero-point energy, spin–orbit coupling, a Hubbard U or long-range dispersion forces. VASP gives the energies, forces and stresses, and our own optimiser moves the atoms and the cell, with the stress corrected for the finite cutoff."}, "values": {"volume_Å3_per_atom": 17.34, "density_g_per_cm3": 8.95, "formation_energy_eV_per_atom": -0.644, "band_gap_eV": 0.0, "magnetic_order": "none"}, "structure": {"cell": {"a": 6.522}, "sites": [["Pd", "8c", 0.25, 0.25, 0.25], ["Zr", "4a", 0, 0, 0], ["Ga", "4b", 0.5, 0.5, 0.5]], "relaxed_in": "LAK", "starting_structure": "a calculated one from the Materials Cloud three-dimensional crystals database, as copied in the data set Massive Atomic Diversity", "before_relaxation": {"space_group": "Fm-3m", "cell": {"a": 6.366}, "sites": [["Pd", "8c", 0.25, 0.25, 0.25], ["Zr", "4a", 0, 0, 0], ["Ga", "4b", 0.5, 0.5, 0.5]]}}, "notes_on_the_results": {"notes": ["Relaxed Pd₂ZrGa: space group Fm-3m, 4 atoms in the primitive cell, 17.34 Å³ per atom, 8.95 g/cm³", "Neighbours: Pd has 4 Zr at 2.82 Å, 4 Ga at 2.82 Å and 6 Pd at 3.26 Å. Zr has 8 Pd at 2.82 Å and 6 Ga at 3.26 Å. Ga has 8 Pd at 2.82 Å and 6 Zr at 3.26 Å.", "Formation energy: −0.644 eV per atom, from fcc Pd (space group Fm-3m, ferromagnetic in LAK, unlike the real metal), hcp Zr (space group P6_3/mmc) and α-Ga (space group Cmce).", "Magnetism: no moments. No lower state came from starting with parallel spins.", "Band gap (LAK): none, so it is a metal. The density of states at the Fermi level, averaged over about 0.1 eV, is 0.66 per eV per atom."]}, "run_times": {"this_calculation": ["VASP, LAK single point, 3 runs (4 atoms, light settings): from 84 s (7×7×7 k-mesh) to 2.9 min (7×7×7 k-mesh, spin-polarised) on 4 vCPUs (AMD EPYC), summing to 6.2 min.", "The learned potential PET-OMat, finite-difference Hessian to precondition DFT's relaxation, 2 runs (4 atoms): 8 to 9 s each on 4 vCPUs (Intel Xeon).", "VASP, LAK relaxation (4 atoms, 7×7×7 k-mesh, 4 steps): 2.4 min on 4 vCPUs (AMD EPYC).", "VASP, LAK relaxation (4 atoms, 12×12×12 k-mesh, 3 steps): 4.3 min on 16 vCPUs (Intel Xeon).", "VASP, LAK single point with band energies (4 atoms, 9×9×9 k-mesh, bands at 72 k-points): 2.2 min on 4 vCPUs (AMD EPYC).", "Together these used 1.9 vCPU-hours."]}}